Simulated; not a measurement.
{"formula": "Bi2NpMoO8", "space_group": "Cmmm", "property": "effective masses", "method": {"name": "r²SCAN without spin–orbit coupling or phonons, as the bare bands' conductivity masses, averaged over each edge's carriers at 300 K", "program": "The DFT code and BoltzTraP2 26.3.1", "known_error": "We have no test on magnets or on f bands, whose masses depend strongly on the functional."}, "notes": ["A carrier's mass is the harmonic mean over directions.", "The distance to the next band is the least at one k-point, among the states within 0.1 eV of the edge.", "The masses are averaged over magnetic domains.", "The moments are held in their order, which a real crystal may have lost at 300 K. Another order, even of nearly the same energy, can halve or double a heavy mass.", "In reality an actinide's 5f bands are much changed by spin–orbit coupling and by correlation, which are left out, so the figures for any edge that is made of them are only a rough guide.", "The remaining notes are on the crystal's structure and ground state.", "A partly filled 5f shell has several states in r²SCAN, and a calculation can end in one that is up to 0.1 eV per atom above the lowest, with another gap and another ranking of the magnetic orders.", "The ground state's moments on neptunium are the spins alone, without the orbital moments that spin–orbit coupling brings. The real moments on neptunium, and their order, may be quite different, or they may vanish.", "r²SCAN puts the filled 5f levels of neptunium too high and the empty ones too low, so the real gap may be much wider than r²SCAN's, as it was by 1.5 to 2 eV in our tests of three dioxides.", "r²SCAN can choose the wrong magnetic order, or give one to a crystal that really has none."], "caution": "Some of these results are doubtful; see the notes after them.", "values": {"electron_mass_mₑ": 0.83, "electron_masses_by_direction_mₑ": {"along b": 0.29, "along a": 12, "along c": 15}, "electron_density_of_states_mass_mₑ": 4.5, "effective_density_of_conduction_states_at_300_K_per_cm3": 2.4e+20, "distance_to_the_next_conduction_band_of_its_spin_eV": 0.2, "hole_mass_mₑ": 2.4, "hole_masses_by_direction_mₑ": {"along c": 2.0, "along b": 2.2, "along a": 3.6}, "hole_density_of_states_mass_mₑ": 2.9, "effective_density_of_valence_states_at_300_K_per_cm3": 1.2e+20, "distance_to_the_next_valence_band_of_its_spin_eV": 0.22}, "structure": {"cell": {"a": 7.305, "b": 7.289, "c": 6.749}, "sites": [["Bi", "4k", 0, 0, 0.2561], ["Np", "2b", 0.5, 0, 0], ["Mo", "2c", 0.5, 0, 0.5], ["O", "4g", 0.1967, 0, 0], ["O", "4h", 0.246, 0, 0.5], ["O", "8n", 0, 0.323, 0.2781]], "relaxed_in": "r²SCAN", "starting_structure": "a calculated one from the Alexandria database"}, "ground_state": {"method": "r²SCAN", "program": "dft", "energy_above_hull_meV_per_atom": 178, "magnetic_order": "antiferromagnetic"}, "notes_on_the_results": {"notes": ["The gap of these bands, 0.41 eV, is well under HSE06's, 1.51, so a light band's mass is probably too light.", "The magnetic cell is twice as large as the crystal's primitive cell. That folds the bands, so the next band can be the same one, brought from another wavevector.", "The remaining notes are on the crystal's structure and ground state.", "Against the structure on which the magnetic orders were first compared, the lowest one's relaxation strains the crystal by up to 2.1% and shifts atoms by up to 0.11 Å."]}, "run_times": {"this_property": ["r²SCAN single point with band energies, 7 runs (24 atoms, 128 k-points, spin-polarised): from 3.5 min (bands at 320 k-points) to 18 min (bands at 1 k-point) on 16 vCPUs, summing to 60 min.", "BoltzTraP2, band interpolation and Boltzmann transport (24 atoms, 12 bands, 816 irreducible k-points): 21 s on 4 vCPUs (Intel Xeon).", "Together these used 16 vCPU-hours."]}}